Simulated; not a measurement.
{"series": "The residual resistivity of CoSi (B20) as it loses its order", "what_changes": "the long-range chemical order, and lastly the lattice", "about": "These values are gathered from the members' own records, and the series may have further members that aren't given here. A pair of members is compared in the methods that have both. The methods disagree on it if two put it in opposite orders, each by more than any stated margin, and it's otherwise too close to tell if one is within that margin. Signs are counted likewise. A percentage is null where the mean size is within the margin. Agreement between methods doesn't show that they're right.", "quantities": [{"quantity": "the residual resistivity, in µΩ·cm", "methods_and_checks": [{"for": ["an order of 0.90", "an order of 0.75", "an order of 0.50"], "about": "The Kubo–Greenwood formula on plane-wave DFT in VASP, with our own extrapolation from an added scattering rate η to none, in three random supercells of about 200 sites, with their atoms at rest after relaxations by a learned potential and then PBEsol. The cells' scatter leaves a value unsure by several per cent or more, in all the methods alike, so close members' order is unsure. We didn't calculate whether a crystal would hold so much disorder. We compared about 680 of our results with about 3 defects for each 100 sites, in PBEsol, with the dilute limit by another method and program, which they needn't match exactly. In hosts with ample carriers, about 530 defects with no spin gave a median of 0.99 times that limit, with four fifths between 0.78 and 1.22 times, and all between 0.3 and 2.5. Another 70 weak scatterers, whose limit is under 5 µΩ·cm, gave 0.8 to 2.3 times, and 34 that were run with spin 0.2 to 1.9. In semimetals and other hosts with few carriers, 46 gave 0.1 to 3.3 times. That leaves out the cases that we call unresolved and ten whose guests lay in another place, and no larger amount was compared. The functionals share these errors, so their spread is no bound on them. This method narrowly passed its lab check on crystals. r²SCAN (or PBEsol, for three with moments) was off by a factor of 1.32 on average, where our limit for passing is 1.35, against the measured residual resistivities of 21 crystals with 2 to 26% of vacancies or solutes. It gave 0.6 to 1.3 times the measured value, but 3.5 times for one nitride whose perfect crystal is unstable. It put in the right order all ten pairs that differ only in amount, and whose measured values differ by over 20%. None had interstitials or exchanged atoms, and none was of NiAl, TiN, Ru, Mo, Rh or Ir."}, {"for": ["amorphous"], "about": "The Kubo–Greenwood formula on plane-wave DFT in VASP, with our own extrapolation from an added scattering rate η to none, in three glasses of about 140 atoms that a learned potential quenched, with their atoms at rest after relaxations by a learned potential and then PBEsol. The cells' scatter leaves a value unsure by several per cent or more, in all the methods alike, so close members' order is unsure. We haven't tested the size of the glass's cell, or the speed of its quench. This method missed its lab check on glasses. r²SCAN (or PBEsol, for one with moments) was off by a factor of 1.5 on average, where our limit for passing is 1.35, against the measured resistivities of 14 amorphous alloys of transition metals with Si, Al or N. It was too low for 12 of them, and sevenfold too low for the richest in Si. It also put two of Ti with Si in the wrong order, among three pairs that differ only in composition. All were of two elements, only one had N, and none had Cu, Ru, Rh, Ir, B, C, O or two transition metals."}], "members": [{"member": "an order of 0.90", "note": "Its moments began parallel, and its electrons' spins never flip. Unaligned moments or spin–orbit coupling could raise the value. r²SCAN tends to overestimate metals' moments. The perfect crystal should give zero, but gives 310 µΩ·cm in PBEsol, 370 µΩ·cm in r²SCAN and 290 µΩ·cm in LDA, as the fit can take low transitions between a crystal's own bands for scattering. So the method may not resolve this value, which could be much too high. The perfect crystal has few or slow carriers, which so few k-points sample poorly, so with few or weak defects the value may be off severalfold.", "PBEsol": 343.0, "r²SCAN": 372.0, "LDA": 331.0}, {"member": "an order of 0.75", "note": "Its moments began parallel, and its electrons' spins never flip. Unaligned moments or spin–orbit coupling could raise the value. r²SCAN tends to overestimate metals' moments. Above about 300 µΩ·cm, localisation and the functionals' too small gaps matter, so the true value may be far higher. The perfect crystal should give zero, but gives 310 µΩ·cm in PBEsol, 370 µΩ·cm in r²SCAN and 290 µΩ·cm in LDA, as the fit can take low transitions between a crystal's own bands for scattering. But these cells' spectrum in PBEsol is flat on average up to 0.3 eV, and each method's value is within 10% of what its lowest 0.05 eV gives with no fit, so the fit probably doesn't err so here. The perfect crystal has few or slow carriers, which so few k-points sample poorly, so with few or weak defects the value may be off severalfold.", "PBEsol": 258.0, "r²SCAN": 306.0, "LDA": 246.0}, {"member": "an order of 0.50", "note": "Its moments began parallel, and its electrons' spins never flip. Unaligned moments or spin–orbit coupling could raise the value. r²SCAN tends to overestimate metals' moments. Above about 300 µΩ·cm, localisation and the functionals' too small gaps matter, so the true value may be far higher. In the relaxation up to 43% of a cell's atoms on sites moved by over 0.6 Å, so the lattice has partly rebuilt itself, and the name says only how it began. A cell changed its shape by 6%, which a film's surroundings might not allow. A relaxation stopped early, with forces of up to 0.11 eV/Å and pressures of up to 0.2 GPa.", "PBEsol": 262.0, "r²SCAN": 329.0, "LDA": 251.0}, {"member": "amorphous", "note": "Its moments began parallel, and its electrons' spins never flip. Unaligned moments or spin–orbit coupling could raise the value. r²SCAN tends to overestimate metals' moments. Above about 300 µΩ·cm, localisation and the functionals' too small gaps matter, so the true value may be far higher.", "PBEsol": 282.0, "r²SCAN": 363.0, "LDA": 275.0}], "agreement": {"margin": 2.0, "all methods": {"on_each_member's_sign": {"agree": 4, "disagree": 0}, "on_each_pair's_order": {"agree": 6, "disagree": 0}}, "r²SCAN against PBEsol": {"on_each_member's_sign": {"agree": 4, "disagree": 0}, "on_each_pair's_order": {"agree": 6, "disagree": 0}, "mean_difference": 56.2, "mean_absolute_difference_as_percent_of_the_mean_size": 19.7, "mean_absolute_difference_in_changes_between_members_as_percent_of_their_mean_size": 63.6}, "LDA against PBEsol": {"on_each_member's_sign": {"agree": 4, "disagree": 0}, "on_each_pair's_order": {"agree": 6, "disagree": 0}, "mean_difference": -10.5, "mean_absolute_difference_as_percent_of_the_mean_size": 3.7, "mean_absolute_difference_in_changes_between_members_as_percent_of_their_mean_size": 5.8}}}]}